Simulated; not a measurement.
{"formula": "Sr2MgZn2", "space_group": "C2/c", "property": "Bader charges", "method": {"name": "r²SCAN, with Bader's analysis of the density", "program": "our DFT code", "known_error": "In our tests on over 100 crystals, our DFT code's and VASP's mean charges of an element differed by 0.01 e in the median, and by about 0.3 e at most, in perchlorates, where our DFT code's match a calculation with all the electrons."}, "notes": ["A Bader charge is not an oxidation state: in a salt it's usually smaller, and in an alloy it also counts how the atoms share the space.", "Our own script averages the atoms' charges, and gives any maximum of the density on a bond between two like atoms of a non-metal or metalloid to those atoms.", "Electrons between the atoms, as in an electride, count as an atom's unless the density has a maximum there."], "values": {"mean_charges_e": {"Sr": 1.24, "Mg": 0.59, "Zn": -1.54}, "mean_basin_volumes_Å3": {"Sr": 23.2, "Mg": 21.5, "Zn": 38.6}}, "structure": {"cell": {"a": 10.829, "b": 6.281, "c": 8.786, "beta": 103.61}, "sites": [["Sr", "8f", 0.1462, 0.1488, 0.145], ["Mg", "4e", 0, 0.6245, 0.25], ["Zn", "8f", 0.1462, 0.3486, 0.5002]], "relaxed_in": "r²SCAN", "starting_structure": "a calculated one from the Alexandria database"}, "ground_state": {"method": "r²SCAN", "program": "our DFT code", "energy_above_hull_meV_per_atom": 9, "magnetic_order": "none"}, "run_times": {"this_property": ["Our DFT code, r²SCAN single point with Bader charges (10 atoms, 300 k-points): 11 s on 16 vCPUs (AMD EPYC)."]}}